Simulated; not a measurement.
{"formula": "Na2PtSe2", "space_group": "Cmc2_1", "property": "point defect", "of": {"defect": "Mg on Na's site", "site": ["Na", "4a", 0, 0.0618, 0]}, "method": {"name": "DD-RSH-CAM supercell at one k-point, with the atoms held where r²SCAN left them after a search in PBEsol, and corrected for its size", "program": "VASP 6.6.1, with our DFT code for the band gap and the permittivities, our DFT code for the step to the valence-band top, and pydefect 0.10.1 for the correction", "known_error": "Seventeen donors' levels were 0.19 eV from measured ones on average, but the six deeper than 0.1 eV were 0.4 off and the worst 1.7. Any check of this hybrid's levels against measurement, here or in the notes, used r²SCAN's step from the supercell's highest filled level to the valence-band top. None was repeated with the hybrid's own step, which is used here. That step is calculated in our DFT code, and is taken to be the same in VASP."}, "notes": ["Charges from +1 to −1 were calculated, in a supercell of 50 atoms whose images lie 10.7 Å apart. There, at one mean-value k-point, away from Γ, VASP relaxed twelve defect structures with PBEsol, and then, with r²SCAN, the best at each charge that the defect held. A relaxation stops, often at its first step in the second functional, once it is predicted to gain under 4 meV more in the first or 8 meV in the second, and that gain is counted. One that runs out of steps may have up to 50 meV left. The size correction (after Kumagai and Oba) uses a static permittivity of 7.9 to 16.2 by axis. Of two sites it is on the one that is lowest at a charge of +1, by 0.42 eV in PBEsol. Its other charges were started only there, and on another site its levels may differ.", "This Mg has its usual valence at a charge of +1, so at −1 the last electrons may be trapped on the host's atoms beside it, or lie in its own 3s shell. Only the nearest neighbours are listed, so longer bonds may be left out.", "The remaining notes are on the crystal's structure and ground state.", "The gap in r²SCAN is typically 20 to 30% too narrow, by our tests."], "structure": {"cell": {"a": 3.709, "b": 10.748, "c": 11.309}, "sites": [["Na", "4a", 0, 0.0618, 0], ["Na", "4a", 0, 0.3253, 0.2287], ["Pt", "4a", 0, 0.3632, 0.882], ["Se", "4a", 0, 0.0511, 0.2611], ["Se", "4a", 0, 0.2225, 0.503]], "relaxed_in": "r²SCAN", "starting_structure": "a calculated one from the Materials Project"}, "values": {"host_band_gap_eV": 2.38, "stable_charges": [1, -1], "transition_levels": [{"charges": "+1/-1", "above_valence_band_eV": 1.97, "below_conduction_band_eV": 0.41}]}, "ground_state": {"method": "r²SCAN", "program": "our DFT code", "energy_above_hull_meV_per_atom": 0, "magnetic_order": "none"}, "notes_on_the_results": {"notes": ["VASP then ran DD-RSH-CAM on two of the defect's structures and on the perfect cell, with the atoms held. Those are the states that were stable in r²SCAN or might become so, and the hybrid hasn't tested any other charge. The valence-band top is the perfect cell's highest level, moved by DD-RSH-CAM's own step from its k-point to the true top, and the gap of 2.4 eV is DD-RSH-CAM's by our DFT code. These values leave out spin–orbit coupling, which narrows the ground state's gap by 0.02 eV. The step from the perfect cell's highest filled level to the valence-band top is 0.25 eV, by two DD-RSH-CAM runs in our DFT code on r²SCAN's structures: the perfect supercell at its one k-point, and the crystal's own cell on a k-mesh. Having only one k-point shifts that level, usually downwards through the exact exchange, and counting the step from it cancels that error. DD-RSH-CAM's share of exact exchange falls from 100% at short range to 15% at long range, which is the inverse of the crystal's electronic permittivity, and is half way between at 0.4 Å. Where a band edge is made of d levels whose shell isn't full, DD-RSH-CAM's gap can be far too wide: by 1 to 3 eV in the monoxides from MnO to NiO (Liu et al., 2020, J. Phys.: Condens. Matter 32, 015502). In our tests it is 0.7 eV too wide in TiO₂, whose shell is empty, and in LiCoO₂, whose cobalt has no moment, it is 6.5 eV where HSE06 gives 4.2.", "As the Fermi level rises through the gap, the defect's charge goes from +1 to −1. (+1/−1) lies 1.97 eV above the valence-band top and 0.41 eV below the conduction-band bottom. It takes more than one electron at once (negative U), and there the charge 0 lies 0.35 eV higher by a hydrogen-like estimate.", "Counting from the valence-band top, the study from r²SCAN's energies, in HSE06's gap of 1.8 eV, has (+1/−1) at 1.57 eV. That puts (+1/−1) 0.25 eV below HSE06's conduction-band bottom.", "At a charge of +1, it has 5 Se at 2.73 to 2.90 Å and 3 Pt at 2.98 to 3.41 Å, where Na had 5 Se at 2.95 to 3.06 Å and 3 Pt at 3.13 to 3.50 Å. At a charge of −1, it has 5 Se at 2.72 to 3.18 Å and 2 Pt at 3.04 to 3.11 Å, where Na had 5 Se at 2.95 to 3.06 Å and 3 Pt at 3.13 to 3.50 Å (of which 1 Pt is now 4.66 Å away), and lies 0.3 Å off the site, and one Pt atom has moved 1.6 Å away from the defect's site.", "At a charge of −1 the extra electrons spread widely from each of the search's usual starting structures that settled in PBEsol, whose conduction band lies too low. So four distorted starting structures were relaxed again at a k-point where that band lies 0.21 eV higher. The lowest structure that kept those electrons localised was relaxed in r²SCAN at the usual k-point, and kept them there too.", "The remaining notes are on the crystal's structure and ground state.", "An estimate puts this formula's other structure higher. It rests on a stored DFT result in our DFT code's r²SCAN+rVV10, shifted by a fit to the scale of our DFT code's r²SCAN. Only the shift depends on a structure that a learned potential relaxed."]}, "run_times": {"this_property": ["Our DFT code, r²SCAN DFPT permittivity and Born charges with their ground state (10 atoms, 80 k-points, further k-points of its own for the field's response): 47 s on 16 vCPUs (AMD EPYC).", "Our DFT code, RPA@r²SCAN dielectric matrix at one q-point with its ground state (10 atoms, 3 k-points, 940 empty bands, 150 eV screening cutoff): 36 s on 16 vCPUs (Intel Xeon).", "Our DFT code, DD-RSH-CAM single point (10 atoms, 96 k-points): 1.7 min on 16 vCPUs (AMD EPYC).", "Our DFT code, DD-RSH-CAM's screened stand-in single point with band energies (10 atoms, 96 k-points, bands at 4 k-points): 4.1 min on 16 vCPUs (Intel Xeon).", "Our DFT code, r²SCAN single point (10 atoms, 48 k-points): 9 s on 4 vCPUs (AMD EPYC).", "Our DFT code, HSE06 single point with band energies (10 atoms, 96 k-points, bands at 4 k-points): 2.0 min on 16 vCPUs (AMD EPYC).", "Our DFT code, r²SCAN single point with band energies (10 atoms, 96 k-points, bands at 4 k-points): 14 s on 4 vCPUs (AMD EPYC).", "Our DFT code, r²SCAN DFPT Γ-point phonons, permittivity and Born charges with their ground state (10 atoms, 80 k-points, further k-points of its own for the field's response): 51 s on 16 vCPUs (AMD EPYC).", "pydefect, finite-size charge corrections, 14 runs: 2 to 4 s each on 4 vCPUs, summing to 35 s.", "Our DFT code, DD-RSH-CAM single point of the perfect supercell for the step to the valence-band top (50 atoms, 1 k-point): 39 s on 16 vCPUs (Intel Xeon).", "Our DFT code, DD-RSH-CAM single point with band edges for the step to the valence-band top (10 atoms, 105 k-points): 64 s on 16 vCPUs (Intel Xeon).", "Its runs, timed or not, include those on the perfect crystal, and the semilocal search for the defect's structures."]}}